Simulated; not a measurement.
{"formula": "Pd4Au3", "space_group": "Immm", "property": "relaxed structure and formation energy", "method": {"name": "r²SCAN", "program": "our DFT code", "known_error": "On alloys and other crystals with few anions or none in our tests, it missed measured formation enthalpies by 0.05 eV per atom and volumes by 1.5% on average. Its competing phases and elements may have used one too. Put on one zero, their energies agreed within 0.13 meV per atom in nine of ten, but about one magnetic run in fifty ended in another state."}, "notes": ["A learned potential took the relaxation's first steps, and DFT finished it. No distortion of lower symmetry was looked for, except any that an order of spins or orbitals brings, so the crystal may be unstable against one.", "The values with spin–orbit coupling rest on a further run, with no atom moved. All the others leave it out. In our tests on six compounds, our DFT code and VASP differed by 0.01 eV per atom on average in the coupling's effect on the formation energy.", "The hull is built from a list of measured and predicted phases of these elements, in the same method. Most of those were relaxed by a learned potential and then loosely by DFT, which in a few left the potential's cell as it was.", "In our tests the cohesive energies of 22 transition metals missed by 0.4 eV per atom on average, and a compound carries its elements' errors in proportion.", "The states at the Fermi level are averaged over about 0.1 eV.", "A label such as Pd1 counts that element's sites, in the structure's order.", "The formation energy is relative to fcc Pd (ferromagnetic in r²SCAN, unlike the real metal; the moments lower it by about 10 meV per atom) and fcc Au.", "Our list of phases has no other structure of this formula, so none was compared."], "values": {"formation_energy_eV_per_atom": -0.083, "energy_above_hull_meV_per_atom": 12, "cohesive_energy_eV_per_atom": 3.89, "band_gap_eV": 0.0, "states_at_fermi_level_per_eV_per_atom": 0.93, "unenhanced_sommerfeld_coefficient_mJ_per_K2_per_mol_of_atoms": 2.19, "density_g_per_cm3": 15.08, "volume_Å3_per_atom": 16.0, "magnetic_order": "none", "formation_energy_with_spin_orbit_eV_per_atom": -0.095, "band_gap_with_spin_orbit_eV": 0.0, "states_at_fermi_level_with_spin_orbit_per_eV_per_atom": 0.86, "dimensions_of_bonding": 3, "is_polar": false, "nearest_neighbours_Å": {"Pd–Pd": 2.8, "Pd–Au": 2.81}, "neighbours": {"Pd1": "7 Pd (4 at 2.80, 2 at 2.83 and 1 at 2.86 Å) and 5 Au (1 at 2.81 and 4 at 2.82 Å) [cuboctahedron]", "Pd2": "8 Au at 2.83 Å and 4 Pd (2 at 2.83, 1 at 2.86 and 1 at 2.88 Å) [cuboctahedron]", "Au1": "8 Pd at 2.83 Å and 4 Au (2 at 2.83 and 2 at 2.88 Å) [cuboctahedron]", "Au2": "9 Pd (1 at 2.81, 4 at 2.82 and 4 at 2.83 Å) and 3 Au (2 at 2.83 and 1 at 2.88 Å) [cuboctahedron]"}, "lowest_mixture_of_other_formulas": [{"formula": "PdAu", "space_group": "I4_1/amd", "share_of_atoms": 0.714, "formation_energy_eV_per_atom": -0.111, "structure_is_from": "our own calculations"}, {"formula": "Pd3Au", "space_group": "Pm-3m", "share_of_atoms": 0.286, "formation_energy_eV_per_atom": -0.055, "structure_is_from": "the Materials Project"}], "energy_above_that_mixture_meV_per_atom": 12}, "structure": {"cell": {"a": 2.832, "b": 3.959, "c": 19.977}, "sites": [["Pd", "4i", 0, 0, 0.2847], ["Pd", "4i", 0, 0, 0.428], ["Au", "2a", 0, 0, 0], ["Au", "4i", 0, 0, 0.1443]], "relaxed_in": "r²SCAN", "before_relaxation": {"source": "a calculated one from the Alexandria database", "space_group": "Immm", "cell": {"a": 2.849, "b": 4.021, "c": 20.14}, "sites": [["Pd", "4i", 0, 0, 0.2848], ["Pd", "4i", 0, 0, 0.428], ["Au", "2a", 0, 0, 0], ["Au", "4i", 0, 0, 0.1443]]}}, "notes_on_the_results": {"notes": ["The relaxed crystal is itself among the listed phases, one from Alexandria.", "No lower state came from starting with parallel or opposed spins. The first, coarse run had moments, which died in the relaxation."]}, "run_times": {"relaxation_and_ground_state": ["The learned potential PET-MAD, first guess at the structure, which DFT may not use (7 atoms): 11 s on 4 vCPUs (AMD EPYC).", "Our DFT code, r²SCAN single point, 11 runs (7 atoms): from 5 s (320 k-points, light settings) to 22 s (320 k-points, spin-polarised, light settings) on 4 vCPUs (AMD EPYC), summing to 2.2 min.", "Our DFT code, r²SCAN single point, 2 runs (14 atoms, spin-polarised, light settings): 13 s (200 k-points) and 21 s (196 k-points) on 16 vCPUs (AMD EPYC).", "Our DFT code, r²SCAN relaxation, 3 runs (7 atoms): from 16 s (784 k-points, 5 steps) to 22 s (392 k-points, spin-polarised, 7 steps) on 16 vCPUs (AMD EPYC), summing to 58 s.", "Our DFT code, r²SCAN single point with band energies (7 atoms, 392 k-points, bands at 392 k-points): 11 s on 16 vCPUs (AMD EPYC).", "Our DFT code, r²SCAN single point with density of states (7 atoms, 200 k-points, 1,600-point k-mesh for the density of states): 12 s on 4 vCPUs (AMD EPYC).", "Our DFT code, r²SCAN+SOC single point with density of states (7 atoms, 200 k-points, 1,600-point k-mesh for the density of states): 26 s on 16 vCPUs (AMD EPYC).", "Together these used 45 vCPU-minutes."]}}